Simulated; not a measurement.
{"material": "amorphous SiO₂/largely crystalline HfO₂ with an oxide layer of 75% Ti and 25% Ge", "family": "dipole layers between amorphous silica and largely crystalline hafnia", "design": {"dopant": "Ti", "codopant": "Ge", "share": 25}, "added_cations_1e14_per_cm2": {"Ge": 1.81, "Ti": 5.44}, "method": "Learned potentials made this structure. NEP89 quenched the two films, and PET-MAD relaxed them, and then, with every mass set to 25 u, melted the middle of the stack at 5000 K, held it at 3200 K for 4.5 ps, cooled it to 1400 K in 9 ps and then to 100 K, and relaxed it. r²SCAN at 500 eV (PAW, Γ point, dipole correction) then relaxed it for up to 12 steps, towards 0.12 eV/Å. Atoms tagged 0 stayed where the potentials put them, and those tagged 2 moved as one body. The undoped stacks' and crystalline oxides' values were calculated beforehand in the DFT code, with the same PAW files. A threshold shift is the vacuum step of a blank, which is the same stack with a layer of HfO₂, less this stack's.", "check_against_measurements": "This method missed its check: for six elements, differences between mean shifts were 0.32 V off, where 0.25 was allowed and predicting no change gives 0.44. That supports a large change's direction, and not its size. The other quantities are unchecked. No measured shift was compared for Ge. Measured with Ti alone, in other stacks: about +0.25 V for 1 nm of its oxide (Maeng et al., Applied Physics Letters 96, 082905, 2010).", "limits": "There is no silicon channel, gate metal or fixed charge, and the layer was put at the interface by hand. The potentials have no explicit long-range electrostatics. PET-MAD's energies favour large dipoles more than r²SCAN's do, so it probably exaggerates differences between layers. The slab's free faces can set its gap. The melt's height is fixed by an assumed volume for each oxide, which the added thickness mostly repeats.", "note": "This is one small glass. Its step scatters from glass to glass by 0.6 to 1.2 V, depending on the layer, so only the mean of many is a prediction. A state's shares are as the DFT code divides it among the atoms, and another division would give other shares.", "zero_of_the_shifts": "The blank only adds HfO₂ to HfO₂, which should shift nothing, yet its vacuum step lies 0.26 ± 0.05 V from that of the stack with no layer, for an unknown cause. So the zero of these shifts is unsure by about that much, and those from the blank were mostly more negative than the measured ones. This layer's mean shift is negative from the blank and positive from the stack with no layer, so the calculation doesn't show which way it moves a threshold.", "threshold_shift_of_all_cells_V": {"mean": -0.078, "standard_error": 0.054, "cells": 124, "mean_from_the_stack_with_no_layer": 0.187}, "r2SCAN": {"vacuum_step_hafnia_less_silica_eV": -0.968, "slab_gap_eV": 3.17, "highest_filled_state_shares": {"O": 0.94, "Si": 0.0, "Hf": 0.04, "Ge": 0.0, "Ti": 0.02}, "lowest_empty_state_shares": {"O": 0.21, "Si": 0.01, "Hf": 0.02, "Ge": 0.0, "Ti": 0.76}, "threshold_shift_V": -0.415, "largest_force_left_eV_per_angstrom": 0.099, "dopants": {"Ge": {"effective_coordination_number": 3.99, "oxygen_bond_angstrom": 1.752, "share_of_its_oxygens_on_Si": 0.43, "share_of_its_oxygens_on_Hf": 0.14}, "Ti": {"effective_coordination_number": 4.3, "oxygen_bond_angstrom": 1.868, "share_of_its_oxygens_on_Si": 0.3, "share_of_its_oxygens_on_Hf": 0.57}}, "Si_O_Si_bridges": 42, "oxygens_on_one_Si": 12, "O_O_bonds": 0}, "structure_from_the_learned_potentials": {"cell_angstrom": [10.5, 10.5, 29.0], "elements": "O O O O O O O O Si O Si O O O Si O Si O O Si O Si O O Si Si Si O O O Si O O O Si O Si O O O Si O O O O O O O O Si Si Si Si O Si O O O O Si O O Si O Si O Si O O O Si Si Hf O O Hf Hf O O O O Hf O O O O O Hf O Hf O O O O Hf O O Hf O Hf O Hf O O O O O O Hf O O O O Hf Hf Hf O Hf O O Hf O O O Hf O Hf O O O Hf Hf O O Hf O Hf O O O Hf O Hf O O O O O O O O O O Ge Ti Ti Ti O O Ge O O Ti O O O Ti Ti", "tags": "001010101101101100101000000111100101010101101000101000101111001110101011212122221212212111121121211212122211222212112122112122122122112111121211111111111111111111111111", "positions_angstrom": [[5.346, 7.885, 5.54], [6.791, 5.822, 5.94], [8.319, 10.43, 15.154], [0.037, 2.566, 6.756], [5.907, 0.069, 10.266], [3.437, 4.273, 8.175], [6.503, 4.689, 14.662], [1.665, 0.792, 5.787], [5.41, 2.516, 10.782], [7.34, 5.24, 9.97], [1.586, 2.216, 6.55], [6.35, 8.124, 10.056], [0.295, 9.77, 10.795], [2.336, 8.826, 7.286], [7.206, 0.771, 9.547], [1.773, 3.483, 9.987], [7.77, 0.373, 6.388], [4.191, 5.452, 5.916], [7.872, 2.412, 14.079], [1.474, 7.513, 7.762], [4.107, 5.657, 14.572], [8.383, 5.905, 6.21], [7.542, 0.557, 7.984], [5.347, 9.317, 7.736], [9.937, 8.491, 6.0], [5.214, 8.133, 8.851], [2.143, 9.734, 5.925], [3.264, 8.92, 14.542], [1.968, 5.814, 18.313], [2.298, 8.679, 11.941], [9.799, 0.502, 11.227], [5.153, 6.782, 7.935], [8.458, 3.424, 8.075], [0.471, 4.299, 12.144], [2.932, 2.97, 8.99], [6.774, 2.31, 9.926], [5.375, 6.476, 6.338], [4.594, 9.481, 18.118], [8.534, 5.994, 7.835], [5.373, 1.776, 12.226], [9.028, 3.075, 6.577], [9.102, 4.737, 14.753], [9.866, 4.526, 9.818], [8.937, 9.77, 6.089], [0.228, 7.182, 11.632], [9.098, 7.178, 5.463], [3.725, 9.862, 5.484], [1.899, 6.135, 6.983], [8.521, 0.281, 10.284], [8.52, 4.809, 8.945], [8.897, 1.121, 14.189], [2.922, 4.879, 6.744], [5.168, 9.394, 6.107], [10.449, 7.977, 7.454], [0.657, 2.153, 15.899], [0.84, 8.941, 5.221], [9.265, 0.434, 12.749], [10.364, 2.007, 10.921], [7.801, 4.471, 12.42], [0.326, 3.553, 10.707], [6.382, 10.398, 5.674], [2.355, 1.893, 7.936], [1.108, 8.346, 10.871], [4.103, 2.287, 9.86], [7.829, 4.048, 14.019], [8.192, 1.866, 5.88], [6.685, 5.11, 11.437], [2.261, 3.598, 5.952], [1.518, 7.64, 9.422], [8.988, 4.465, 5.725], [3.272, 9.406, 12.997], [5.314, 9.177, 10.865], [4.034, 2.401, 23.354], [4.256, 2.201, 15.18], [2.745, 4.154, 23.724], [3.299, 5.828, 19.774], [1.369, 4.153, 22.254], [0.246, 9.404, 21.958], [8.026, 5.896, 21.764], [8.021, 9.398, 21.763], [10.294, 5.732, 17.119], [4.031, 9.401, 23.355], [1.596, 7.616, 16.367], [5.5, 5.902, 21.956], [5.185, 7.651, 23.775], [6.922, 4.16, 20.065], [2.772, 9.402, 21.772], [5.916, 6.063, 16.042], [1.786, 2.426, 18.339], [0.668, 4.15, 18.308], [7.03, 2.259, 18.203], [7.99, 7.65, 23.716], [6.999, 0.55, 20.16], [5.279, 5.938, 18.822], [1.368, 7.654, 22.256], [6.884, 7.8, 19.977], [2.74, 0.652, 23.726], [3.109, 9.43, 19.733], [1.676, 0.541, 20.065], [4.036, 5.901, 23.352], [7.06, 7.26, 17.488], [6.62, 4.153, 22.249], [4.503, 2.134, 18.135], [10.431, 7.654, 23.779], [5.187, 4.152, 23.777], [2.742, 7.654, 23.728], [1.316, 0.739, 16.317], [1.636, 4.139, 20.171], [9.279, 9.401, 23.347], [2.776, 5.905, 21.771], [0.249, 2.404, 21.958], [5.495, 9.404, 21.959], [4.203, 4.008, 19.87], [9.281, 2.402, 23.348], [5.76, 0.62, 18.586], [0.644, 0.588, 18.225], [5.182, 0.653, 23.779], [3.132, 2.3, 19.742], [7.989, 0.654, 23.712], [10.429, 0.652, 23.776], [0.632, 7.577, 18.236], [4.4, 7.369, 16.818], [7.992, 4.155, 23.725], [7.142, 4.896, 17.415], [6.612, 0.653, 22.247], [8.023, 2.41, 21.764], [8.434, 9.378, 19.486], [0.252, 5.904, 21.963], [10.434, 4.151, 23.778], [1.568, 7.77, 20.064], [1.366, 0.653, 22.254], [9.281, 5.9, 23.35], [9.469, 0.849, 19.495], [10.184, 2.509, 17.2], [6.615, 7.653, 22.246], [4.154, 7.72, 19.933], [5.635, 3.842, 18.34], [2.044, 9.37, 18.004], [4.52, 4.496, 16.725], [2.774, 2.399, 21.772], [7.819, 5.931, 19.128], [5.497, 2.404, 21.959], [8.335, 2.502, 19.675], [9.387, 4.217, 19.288], [9.246, 7.666, 15.627], [5.778, 6.25, 12.16], [4.066, 8.657, 9.889], [3.433, 3.598, 13.28], [9.995, 9.348, 18.106], [5.365, 4.098, 11.248], [0.835, 6.175, 14.274], [4.286, 0.587, 20.083], [6.588, 7.895, 15.143], [1.003, 5.91, 12.562], [5.511, 7.81, 18.505], [7.831, 8.766, 15.997], [3.026, 8.561, 16.345], [10.288, 1.884, 14.581], [2.725, 5.994, 12.143], [9.996, 6.088, 15.414], [9.318, 7.293, 19.272], [1.715, 3.442, 15.775], [4.024, 1.866, 13.421], [2.916, 0.5, 13.035], [4.812, 9.252, 12.382], [7.248, 9.74, 17.872], [4.239, 5.342, 12.807], [3.49, 3.87, 15.337]]}, "structure_after_r2SCAN": {"cell_angstrom": [10.5, 10.5, 29.0], "elements": "O O O O O O O O Si O Si O O O Si O Si O O Si O Si O O Si Si Si O O O Si O O O Si O Si O O O Si O O O O O O O O Si Si Si Si O Si O O O O Si O O Si O Si O Si O O O Si Si Hf O O Hf Hf O O O O Hf O O O O O Hf O Hf O O O O Hf O O Hf O Hf O Hf O O O O O O Hf O O O O Hf Hf Hf O Hf O O Hf O O O Hf O Hf O O O Hf Hf O O Hf O Hf O O O Hf O Hf O O O O O O O O O O Ge Ti Ti Ti O O Ge O O Ti O O O Ti Ti", "tags": "001010101101101100101000000111100101010101101000101000101111001110101011212122221212212111121121211212122211222212112122112122122122112111121211111111111111111111111111", "positions_angstrom": [[5.346, 7.885, 5.54], [6.791, 5.822, 5.94], [8.488, 10.287, 15.04], [0.037, 2.566, 6.756], [5.934, 0.072, 10.242], [3.437, 4.273, 8.175], [6.587, 4.473, 14.465], [1.665, 0.792, 5.787], [5.442, 2.459, 10.766], [7.314, 5.233, 9.926], [1.586, 2.216, 6.55], [6.357, 8.115, 10.041], [0.375, 9.678, 10.705], [2.336, 8.826, 7.286], [7.252, 0.749, 9.549], [1.764, 3.477, 9.956], [7.77, 0.373, 6.388], [4.191, 5.452, 5.916], [8.013, 2.264, 13.928], [1.474, 7.513, 7.762], [4.19, 5.53, 14.507], [8.383, 5.905, 6.21], [7.542, 0.557, 7.984], [5.347, 9.317, 7.736], [9.937, 8.491, 6.0], [5.214, 8.133, 8.851], [2.143, 9.734, 5.925], [3.46, 8.832, 14.455], [2.382, 5.553, 18.059], [2.35, 8.554, 11.935], [9.882, 0.405, 11.136], [5.153, 6.782, 7.935], [8.458, 3.424, 8.075], [0.499, 4.171, 12.112], [2.932, 2.97, 8.99], [6.829, 2.286, 9.938], [5.375, 6.476, 6.338], [5.046, 9.221, 17.923], [8.534, 5.994, 7.835], [5.392, 1.694, 12.19], [9.028, 3.075, 6.577], [9.194, 4.63, 14.633], [9.857, 4.505, 9.82], [8.937, 9.77, 6.089], [0.301, 7.066, 11.598], [9.098, 7.178, 5.463], [3.725, 9.862, 5.484], [1.899, 6.135, 6.983], [8.547, 0.186, 10.27], [8.52, 4.809, 8.945], [9.047, 0.992, 14.101], [2.922, 4.879, 6.744], [5.168, 9.394, 6.107], [10.449, 7.977, 7.454], [0.819, 1.975, 15.828], [0.84, 8.941, 5.221], [9.461, 0.313, 12.681], [10.383, 1.924, 10.79], [7.927, 4.354, 12.286], [0.313, 3.482, 10.657], [6.382, 10.398, 5.674], [2.355, 1.893, 7.936], [1.166, 8.251, 10.852], [4.12, 2.295, 9.85], [7.965, 3.894, 13.871], [8.192, 1.866, 5.88], [6.751, 5.047, 11.419], [2.261, 3.598, 5.952], [1.572, 7.564, 9.403], [8.988, 4.465, 5.725], [3.327, 9.341, 12.938], [5.347, 9.182, 10.834], [4.527, 2.136, 23.118], [4.314, 2.081, 15.096], [3.238, 3.889, 23.488], [3.726, 5.574, 19.528], [1.861, 3.888, 22.018], [0.739, 9.138, 21.721], [8.519, 5.631, 21.527], [8.513, 9.133, 21.527], [10.566, 5.524, 16.985], [4.523, 9.136, 23.118], [1.932, 7.342, 16.187], [5.992, 5.637, 21.72], [5.677, 7.386, 23.539], [7.369, 3.895, 19.815], [3.265, 9.136, 21.535], [6.224, 5.851, 15.908], [2.177, 2.164, 18.143], [1.096, 3.918, 18.102], [7.464, 1.999, 17.978], [8.483, 7.384, 23.479], [7.45, 0.283, 19.93], [5.7, 5.686, 18.566], [1.86, 7.389, 22.02], [7.333, 7.518, 19.767], [3.232, 0.386, 23.49], [3.567, 9.182, 19.508], [2.146, 0.276, 19.848], [4.529, 5.636, 23.116], [7.463, 7.028, 17.272], [7.112, 3.887, 22.013], [4.928, 1.865, 17.901], [10.924, 7.388, 23.543], [5.679, 3.886, 23.54], [3.235, 7.389, 23.491], [1.533, 0.566, 16.115], [2.103, 3.91, 19.929], [9.772, 9.136, 23.111], [3.269, 5.64, 21.534], [0.741, 2.138, 21.722], [5.988, 9.138, 21.723], [4.644, 3.756, 19.637], [9.774, 2.137, 23.111], [6.206, 0.365, 18.374], [1.037, 0.329, 18.064], [5.675, 0.387, 23.542], [3.577, 2.046, 19.499], [8.482, 0.389, 23.476], [10.922, 0.387, 23.54], [1.021, 7.324, 18.061], [4.751, 7.125, 16.671], [8.485, 3.889, 23.488], [7.523, 4.647, 17.168], [7.105, 0.388, 22.01], [8.516, 2.145, 21.528], [8.865, 9.125, 19.302], [0.744, 5.639, 21.727], [10.926, 3.885, 23.542], [2.052, 7.494, 19.825], [1.858, 0.388, 22.018], [9.773, 5.635, 23.114], [9.914, 0.569, 19.362], [10.423, 2.23, 17.206], [7.108, 7.388, 22.01], [4.611, 7.464, 19.744], [6.062, 3.573, 18.11], [2.471, 9.154, 17.777], [4.82, 4.27, 16.58], [3.267, 2.134, 21.536], [8.289, 5.657, 18.904], [5.989, 2.138, 21.722], [8.812, 2.259, 19.405], [9.824, 4.02, 19.12], [9.555, 7.501, 15.451], [5.865, 6.178, 12.163], [4.077, 8.693, 9.876], [3.457, 3.502, 13.238], [10.426, 9.089, 17.945], [5.431, 4.031, 11.268], [1.057, 5.932, 14.172], [4.743, 0.336, 19.862], [6.873, 7.661, 14.953], [1.119, 5.765, 12.45], [5.938, 7.558, 18.34], [8.105, 8.542, 15.819], [3.356, 8.291, 16.2], [10.396, 1.81, 14.538], [2.824, 5.85, 11.984], [10.218, 5.884, 15.294], [9.75, 7.049, 19.117], [1.821, 3.336, 15.8], [4.021, 1.772, 13.358], [2.894, 0.41, 12.954], [4.875, 9.238, 12.35], [7.684, 9.485, 17.681], [4.32, 5.237, 12.744], [3.627, 3.785, 15.282]]}, "run_times": ["melt and quench of 2 cells with the learned potential PET-MAD, 64 runs (168 atoms): 2,078 to 5,121 s each on 4 vCPUs (AMD EPYC, Intel Xeon).", "r²SCAN relaxation, 128 runs (168 atoms): 101 to 669 s each on 16 vCPUs (AMD EPYC, Intel Xeon).", "HSE06 single point, 4 runs (168 atoms): 376 to 597 s each on 16 vCPUs (AMD EPYC)."]}